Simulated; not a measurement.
{"formula": "In2Te3", "space_group": "Imm2", "property": "relaxed structure and ground state", "method": {"name": "r²SCAN", "program": "VASP 6.6.1", "in_general": "The crystal is relaxed with density functional theory in VASP, a plane-wave PAW code, using r²SCAN, a meta-GGA functional, with spin. DFT starts from a learned potential's guess (PET-MAD or PET-OMat) where that lies near the starting structure, and from the starting structure too where the guess goes far. A few collinear magnetic orders are tried wherever a moment survives, and the relaxation keeps the starting symmetry unless such an order lowers it. All this is at 0 K, for perfectly ordered crystals, without zero-point energy, spin–orbit coupling, a Hubbard U or long-range dispersion forces. VASP gives the energies, forces and stresses, and our own optimiser moves the atoms and the cell, with the stress corrected for the finite cutoff.", "caveats": ["Spin–orbit coupling, which is left out, may narrow or close this gap. In our tests on 257 tellurides, pooled over methods from PBE and r²SCAN to hybrids and G₀W₀, it took 0.2 eV off the gap in the median, and up to 0.6.", "The real crystal is zinc blende with a third of its In sites empty, at random or in a large superstructure. This is a small ordered model of it, in Imm2."]}, "structure": {"cell": {"a": 4.417, "b": 13.319, "c": 6.351}, "sites": [["In", "4d", 0, 0.1601, 0], ["Te", "2a", 0, 0, 0.2707], ["Te", "4d", 0, 0.3473, 0.2139]], "relaxed_in": "r²SCAN", "starting_structure": "a calculated one from the Materials Project", "before_relaxation": {"space_group": "Imm2", "cell": {"a": 4.474, "b": 13.414, "c": 6.449}, "sites": [["In", "4d", 0, 0.1613, 0], ["Te", "2a", 0, 0, 0.2669], ["Te", "4d", 0, 0.3476, 0.2166]]}}, "values": {"volume_Å3_per_atom": 37.36, "density_g_per_cm3": 5.44, "formation_energy_eV_per_atom": -0.446, "cohesive_energy_eV_per_atom": 2.76, "band_gap_eV": 0.53, "least_direct_gap_eV": 0.6, "magnetic_order": "none"}, "notes_on_the_results": {"notes": ["Relaxed In₂Te₃: space group Imm2, 5 atoms in the primitive cell, 37.36 Å³ per atom, 5.44 g/cm³", "Neighbours: In has 4 Te (1 at 2.74, 1 at 2.84 and 2 at 2.86 Å) [InTe₄ tetrahedron, angles 101 to 113°]. Te1 has 2 In at 2.74 Å (102° apart). Te2 has 3 In (1 at 2.84 and 2 at 2.86 Å).", "Formation energy: −0.446 eV per atom, from tetragonal In (space group I4/mmm) and trigonal Te (space group P3_121).", "Cohesive energy: 2.76 eV per atom, from free atoms. The elements' own are In 2.40, Te 2.27. These all leave out spin–orbit coupling, which usually lowers a free atom's energy more than a bound one's, and so would probably lower the crystal's cohesive energy by up to about 0.24 eV per atom.", "Magnetism: no moments survive from a start with parallel spins.", "Band gap (r²SCAN): 0.53 eV, indirect, from the zone-boundary point k = (0, 1, 0) to Γ. The least direct gap is 0.60 eV, at Γ. Spin–orbit coupling, which is left out, may narrow or close this gap. In our tests on 257 tellurides, pooled over methods from PBE and r²SCAN to hybrids and G₀W₀, it took 0.2 eV off the gap in the median, and up to 0.6. Here k is in the reciprocal axes of the conventional cell."]}, "run_times": {"this_calculation": ["The learned potential PET-MAD, first guess at the structure, which DFT may not use (5 atoms): 16 s on 4 vCPUs (AMD EPYC).", "VASP, r²SCAN single point (5 atoms, 24 k-points, spin-polarised, light settings): 50 s on 4 vCPUs (AMD EPYC).", "The learned potential PET-OMat, finite-difference Hessian to precondition DFT's relaxation, 2 runs (5 atoms): 12 to 13 s each on 4 vCPUs (AMD EPYC).", "VASP, r²SCAN relaxation (5 atoms, 48 k-points, 4 steps): 4.0 min on 4 vCPUs (AMD EPYC).", "VASP, r²SCAN relaxation (5 atoms, 120 k-points, 3 steps): 1.9 min on 16 vCPUs (AMD EPYC).", "VASP, r²SCAN single point with band energies (5 atoms, 120 k-points, bands at 118 k-points): 4.4 min on 4 vCPUs (AMD EPYC).", "Together these used 70 vCPU-minutes."]}}